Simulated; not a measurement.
{"formula": "MgCd4S5", "space_group": "I-4", "property": "point defect", "of": {"defect": "interstitial S"}, "method": {"name": "HSE06 supercell at one k-point, with the atoms held where r²SCAN+rVV10 left them after a search in PBEsol, and corrected for its size", "program": "VASP 6.6.1, with our DFT code for the band gap and the permittivities, and pydefect 0.10.1 for the correction"}, "notes": ["Charges from +4 to −2 were calculated, in a supercell of 50 atoms whose images lie 10.9 Å apart. There, at one mean-value k-point, away from Γ, VASP relaxed 26 defect structures with PBEsol, and then, with r²SCAN+rVV10, the best at each charge that the defect held. A relaxation stops, often at its first step in the second functional, once it is predicted to gain under 4 meV more in the first or 8 meV in the second, and that gain is counted. One that runs out of steps may have up to 50 meV left. The size correction (after Kumagai and Oba) uses a static permittivity of 8.2.", "VASP then ran HSE06 on six of the defect's structures and on the perfect cell, with the atoms held. Those are the states that were stable in r²SCAN or might become so, and the hybrid hasn't tested any other charge. The valence-band top is the perfect cell's highest level, moved by r²SCAN's step from its k-point to the true top, and the gap of 2.6 eV is HSE06's by our DFT code.", "Each charge's spin was chosen at a k-point that splits degenerate levels, and in PBEsol unless another came close there, so a higher one may be the true one. Only its likeliest places were calculated, so a lower one may have been missed. Only the nearest neighbours are listed, so longer bonds may be left out.", "The remaining notes are on the crystal's structure and ground state.", "The gap in r²SCAN+rVV10 is typically 20 to 30% too narrow, by our tests."], "caution": "Some of these results are doubtful; see the notes after them.", "values": {"host_band_gap_eV": 2.58, "stable_charges": [2, 1, 0], "transition_levels": [{"charges": "+2/+1", "above_valence_band_eV": 0.51, "below_conduction_band_eV": 2.08}, {"charges": "+1/0", "above_valence_band_eV": 0.54, "below_conduction_band_eV": 2.05}]}, "structure": {"cell": {"a": 9.181, "c": 5.81}, "sites": [["Mg", "2a", 0, 0, 0], ["Cd", "8g", 0.1005, 0.2981, 0.5008], ["S", "2c", 0, 0.5, 0.25], ["S", "8g", 0.0966, 0.8053, 0.7585]], "relaxed_in": "r²SCAN+rVV10", "starting_structure": "a calculated one, made by putting other elements into a structure from the Materials Project or the Crystallography Open Database and relaxing it with the learned potential PET-OMat"}, "ground_state": {"method": "r²SCAN+rVV10", "program": "our DFT code", "energy_above_hull_meV_per_atom": 14, "magnetic_order": "none"}, "notes_on_the_results": {"notes": ["As the Fermi level rises through the gap, the defect's charge goes from +2 to +1, then 0. (+2/+1) lies 0.51 eV above the valence-band top and 2.08 eV below the conduction-band bottom. (+1/0) lies 0.54 eV above the valence-band top and 2.05 eV below the conduction-band bottom. No negative state was found to be stable in the gap.", "Counting from the valence-band top, the study from r²SCAN+rVV10's energies, in the same gap, has (+2/+1) at 0.26 eV; (+1/0) at 0.56 eV.", "At a charge of 0, it has 1 S at 2.11 Å, 1 Cd at 2.49 Å and 1 Mg at 2.53 Å, and one S atom has moved 1.0 Å away from it. At a charge of +1, with one unpaired electron and 81% of the atoms' spin on two S, it has 1 S at 2.02 Å, and one S atom has moved 1.1 Å away from it. At a charge of +2, it has 2 S at 2.07 to 2.10 Å, and 2 S atoms have moved 0.8 to 1.0 Å off their sites.", "The charge +1 is stable by only 0.02 eV, which is within this method's error, so it may not be stable at all. HSE06 often makes so wide a gap too narrow, by a few tenths of an eV or, in the widest, by over 2 eV, so levels may lie further from one edge or both than is given, and one just inside the true gap may be missed."], "on_the_method": {"known_error": "This sort of defect wasn't checked systematically, but donors' levels deeper than 0.1 eV were 0.3 eV from measured ones on average, and anion vacancies' 0.5 eV."}}, "run_times": {"this_property": ["Our DFT code, r²SCAN single point, 2 runs (10 atoms): 8 s (45 k-points) and 16 s (160 k-points) on 4 vCPUs (AMD EPYC).", "Our DFT code, r²SCAN single point with band energies, 2 runs (10 atoms, 45 k-points): 8 s (bands at 3 k-points) and 15 s (bands at 42 k-points) on 4 vCPUs (AMD EPYC).", "Our DFT code, HSE06 single point (10 atoms, 45 k-points): 36 s on 16 vCPUs (AMD EPYC).", "Our DFT code, r²SCAN single point with band energies (10 atoms, 5×5×5 k-mesh, bands at 4 k-points): 12 s on 4 vCPUs (AMD EPYC).", "Our DFT code, r²SCAN DFPT Γ-point phonons, permittivity and Born charges with their ground state (10 atoms, 81 k-points, further k-points of its own for the field's response): 50 s on 16 vCPUs (AMD EPYC).", "pydefect, finite-size charge corrections, 33 runs: 2 to 4 s each on 4 vCPUs, summing to 75 s.", "Its runs, timed or not, include those on the perfect crystal, and the semilocal search for the defect's structures."]}}